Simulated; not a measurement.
{"series": "Dopants on 25% of the Sn sites of Zn₂SnO₄ (3.1×10²¹ cm⁻³)", "what_changes": "the dopant", "about": "These values are gathered from the members' own records, and the series may have further members that aren't given here. A pair of members is compared in the methods that have both. The methods disagree on it if two put it in opposite orders, each by more than any stated margin, and it's otherwise too close to tell if one is within that margin. Signs are counted likewise. A percentage is null where the mean size is within the margin. Agreement between methods doesn't show that they're right.", "quantities": [{"quantity": "free electrons for each dopant, with holes negative", "methods_and_checks": ["Plane-wave PAW calculations in VASP 6.6.1 (our patched build) of ordered supercells with the undoped lattice, on r²SCAN's structures (with rVV10 in a layered host), with no spin–orbit coupling. Our own script unfolds their bands onto the host's."]}, {"quantity": "the gap between the cell's own filled and empty bands, at the undoped lattice, in eV", "methods_and_checks": ["Plane-wave PAW calculations in VASP 6.6.1 (our patched build) of ordered supercells with the undoped lattice, on r²SCAN's structures (with rVV10 in a layered host), with no spin–orbit coupling. Our own script unfolds their bands onto the host's. It's over the k-points that were run, and counts the dopant's own bands. It's negative where they overlap, and isn't given where the carriers are clearly free or a band is partly filled."], "agreement": {"margin": 0.01, "all methods": {"on_each_pair's_order": {"agree": 23, "disagree": 3, "too_close_to_tell": 2}}, "TASK against HSE06": {"on_each_pair's_order": {"agree": 23, "disagree": 2, "too_close_to_tell": 3}, "mean_difference": -0.47, "mean_absolute_difference_as_percent_of_the_mean_size": 16.9}, "r²SCAN against HSE06": {"on_each_pair's_order": {"agree": 18, "disagree": 1, "too_close_to_tell": 2}, "mean_difference": -1.21, "mean_absolute_difference_as_percent_of_the_mean_size": 39.1}, "LAK against HSE06": {"on_each_pair's_order": {"agree": 18, "disagree": 0, "too_close_to_tell": 3}, "mean_difference": -0.976, "mean_absolute_difference_as_percent_of_the_mean_size": 31.5}}}, {"quantity": "the change in the gap between the host's band edges, at the undoped lattice, in eV", "methods_and_checks": ["Plane-wave PAW calculations in VASP 6.6.1 (our patched build) of ordered supercells with the undoped lattice, on r²SCAN's structures (with rVV10 in a layered host), with no spin–orbit coupling. Our own script unfolds their bands onto the host's. None of these functionals has the carriers' dynamical screening, which narrows a real doped crystal's gap, and only the hybrid has part of their exchange. The gap's narrowing by carriers missed our check: for Si in β-Ga₂O₃ and Zn in GaAs, HSE06 gave only about 12% of that inferred from measurements, and the meta-GGAs about 5%. It missed our check on the differences between one host's dopants. The array's shape matters. For 147 dopants in two shapes of cell, scaled to one concentration, r²SCAN's change of gap differed by a median of 0.012 eV (28% of it), and for one in ten by over 0.04 eV, or more than its own size. The edges are the host's own, at 0.56 of the way from Γ to Z and at Γ, and each is the mean of any states that the dopant splits, at one k-point of the cell. Its own states, a split-off one or another valley may lie further into the gap."], "agreement": {"margin": 0.01, "all methods": {"on_each_pair's_order": {"agree": 33, "disagree": 4, "too_close_to_tell": 8}}, "r²SCAN against HSE06": {"on_each_pair's_order": {"agree": 39, "disagree": 1, "too_close_to_tell": 5}, "mean_difference": 0.0545, "mean_absolute_difference_as_percent_of_the_mean_size": 25.6}, "TASK against HSE06": {"on_each_pair's_order": {"agree": 38, "disagree": 2, "too_close_to_tell": 5}, "mean_difference": 0.0542, "mean_absolute_difference_as_percent_of_the_mean_size": 23.6}, "LAK against HSE06": {"on_each_pair's_order": {"agree": 38, "disagree": 0, "too_close_to_tell": 7}, "mean_difference": 0.0508, "mean_absolute_difference_as_percent_of_the_mean_size": 23.6}}}, {"quantity": "the change in the gap once the lattice is free, in eV", "methods_and_checks": ["Plane-wave PAW calculations in VASP 6.6.1 (our patched build) of ordered supercells with the undoped lattice, on r²SCAN's structures (with rVV10 in a layered host), with no spin–orbit coupling. Our own script unfolds their bands onto the host's. None of these functionals has the carriers' dynamical screening, which narrows a real doped crystal's gap, and only the hybrid has part of their exchange. The gap's narrowing by carriers missed our check: for Si in β-Ga₂O₃ and Zn in GaAs, HSE06 gave only about 12% of that inferred from measurements, and the meta-GGAs about 5%. It missed our check on the differences between one host's dopants. The array's shape matters. For 147 dopants in two shapes of cell, scaled to one concentration, r²SCAN's change of gap differed by a median of 0.012 eV (28% of it), and for one in ten by over 0.04 eV, or more than its own size. The edges are the host's own, at 0.56 of the way from Γ to Z and at Γ, and each is the mean of any states that the dopant splits, at one k-point of the cell. Its own states, a split-off one or another valley may lie further into the gap. To that is added the undoped host's change of gap, in r²SCAN, under the strain that would free the doped cell."], "agreement": {"margin": 0.01, "all methods": {"on_each_pair's_order": {"agree": 35, "disagree": 4, "too_close_to_tell": 6}}, "r²SCAN against HSE06": {"on_each_pair's_order": {"agree": 39, "disagree": 2, "too_close_to_tell": 4}, "mean_difference": 0.0548, "mean_absolute_difference_as_percent_of_the_mean_size": 24.3}, "TASK against HSE06": {"on_each_pair's_order": {"agree": 41, "disagree": 2, "too_close_to_tell": 2}, "mean_difference": 0.0543, "mean_absolute_difference_as_percent_of_the_mean_size": 22.5}, "LAK against HSE06": {"on_each_pair's_order": {"agree": 38, "disagree": 3, "too_close_to_tell": 4}, "mean_difference": 0.051, "mean_absolute_difference_as_percent_of_the_mean_size": 22.5}}}, {"quantity": "the lattice's mean linear strain over the dopants' density, in Å³", "methods_and_checks": [{"for": ["Si", "Ti", "Ge", "Zr", "Mo", "Sb", "Ce", "Hf", "Ta"], "about": "r²SCAN in VASP 6.6.1 (our patched build): the stress of an ordered supercell, relaxed at the undoped lattice, over the host's stiffness. Against measured lattices, for 17 dopants in Si, Ge, diamond, GaAs, GaSb and two oxides, the median error in the strain over the dopants' density was 0.25 Å³, or 9%, with every sign right, which passed our check. In those oxides, Nb's in SrTiO₃ was 1% too large, and Sn's in In₂O₃ 37% too small. It has no layered host."}, {"for": ["W"], "about": "r²SCAN in VASP 6.6.1 (our patched build): the stress of an ordered supercell, relaxed at the undoped lattice, over the host's stiffness. Against measured lattices, for 17 dopants in Si, Ge, diamond, GaAs, GaSb and two oxides, the median error in the strain over the dopants' density was 0.25 Å³, or 9%, with every sign right, which passed our check. In those oxides, Nb's in SrTiO₃ was 1% too large, and Sn's in In₂O₃ 37% too small. It has no layered host. "}]}, {"quantity": "the Fermi level's depth into the conduction band, in eV", "methods_and_checks": ["Plane-wave PAW calculations in VASP 6.6.1 (our patched build) of ordered supercells with the undoped lattice, on r²SCAN's structures (with rVV10 in a layered host), with no spin–orbit coupling. Our own script unfolds their bands onto the host's. The rise of the absorption edge, or of the Fermi level over the valence edge, missed our check: for 10 donors in oxides and GaN, HSE06's was always above the measured one, by a median of 0.24 eV, or 82%, and the meta-GGAs' by 0.23 to 0.29 eV. It had the right order in 39 of the 41 pairs of one lab's samples that differ by over 0.05 eV. Between two shapes of cell, for 120 donors and acceptors in r²SCAN, the dopant's effect on the Fermi level differed by a median of 0.006 eV (2% of its depth), and for one in ten by over 0.04 eV (9%). Its effect on the mass differed by under 4% of the mass for nine in ten."], "agreement": {"margin": 0.03, "all methods": {"on_each_pair's_order": {"agree": 3, "disagree": 0}}, "LAK against r²SCAN": {"on_each_pair's_order": {"agree": 3, "disagree": 0}, "mean_difference": -0.0887, "mean_absolute_difference_as_percent_of_the_mean_size": 6.8}, "HSE06 against r²SCAN": {"on_each_pair's_order": {"agree": 1, "disagree": 0}, "mean_difference": 0.108, "mean_absolute_difference_as_percent_of_the_mean_size": 6.2}, "TASK against r²SCAN": {"on_each_pair's_order": {"agree": 1, "disagree": 0}, "mean_difference": -0.186, "mean_absolute_difference_as_percent_of_the_mean_size": 10.7}}}, {"quantity": "the electrons' optical mass, in free electron masses", "methods_and_checks": ["Plane-wave PAW calculations in VASP 6.6.1 (our patched build) of ordered supercells with the undoped lattice, on r²SCAN's structures (with rVV10 in a layered host), with no spin–orbit coupling. Our own script unfolds their bands onto the host's. The masses missed our check against measured plasma energies: for 10 pairs of host and dopant, HSE06's median error was 32%, and the meta-GGAs' 19 to 34%. In HSE06, Mo in In₂O₃ got no mass, and counts as a miss. P in Ge was within 1%, Sn in In₂O₃ about 10% too light, C in GaAs 45% too heavy, and Nb in SrTiO₃ 65% too light. Two labs' masses for Al in ZnO themselves differ by a factor of 1.8. Between two shapes of cell, for 120 donors and acceptors in r²SCAN, the dopant's effect on the Fermi level differed by a median of 0.006 eV (2% of its depth), and for one in ten by over 0.04 eV (9%). Its effect on the mass differed by under 4% of the mass for nine in ten."], "agreement": {"margin": 0.05, "all methods": {"on_each_pair's_order": {"agree": 1, "disagree": 0}}, "r²SCAN against HSE06": {"on_each_pair's_order": {"agree": 1, "disagree": 0}, "mean_difference": 0.075, "mean_absolute_difference_as_percent_of_the_mean_size": 12.2}, "LAK against HSE06": {"on_each_pair's_order": {"agree": 1, "disagree": 0}, "mean_difference": 0.059, "mean_absolute_difference_as_percent_of_the_mean_size": 9.6}}}, {"quantity": "the electrons' optical mass over that of the undoped host's rigid bands with as many, less one, in %", "methods_and_checks": ["Plane-wave PAW calculations in VASP 6.6.1 (our patched build) of ordered supercells with the undoped lattice, on r²SCAN's structures (with rVV10 in a layered host), with no spin–orbit coupling. Our own script unfolds their bands onto the host's. Between two shapes of cell, for 120 donors and acceptors in r²SCAN, the dopant's effect on the Fermi level differed by a median of 0.006 eV (2% of its depth), and for one in ten by over 0.04 eV (9%). Its effect on the mass differed by under 4% of the mass for nine in ten."], "agreement": {"margin": 8.0, "all methods": {"on_each_pair's_order": {"agree": 1, "disagree": 0}}, "r²SCAN against HSE06": {"on_each_pair's_order": {"agree": 1, "disagree": 0}, "mean_difference": 8.5, "mean_absolute_difference_as_percent_of_the_mean_size": 85.0}, "LAK against HSE06": {"on_each_pair's_order": {"agree": 1, "disagree": 0}, "mean_difference": 8.5, "mean_absolute_difference_as_percent_of_the_mean_size": 85.0}}}, {"quantity": "the rise of the vertical absorption edge with electrons, at the undoped lattice, in eV", "methods_and_checks": ["Plane-wave PAW calculations in VASP 6.6.1 (our patched build) of ordered supercells with the undoped lattice, on r²SCAN's structures (with rVV10 in a layered host), with no spin–orbit coupling. Our own script unfolds their bands onto the host's. None of these functionals has the carriers' dynamical screening, which narrows a real doped crystal's gap, and only the hybrid has part of their exchange. The rise of the absorption edge, or of the Fermi level over the valence edge, missed our check: for 10 donors in oxides and GaN, HSE06's was always above the measured one, by a median of 0.24 eV, or 82%, and the meta-GGAs' by 0.23 to 0.29 eV. It had the right order in 39 of the 41 pairs of one lab's samples that differ by over 0.05 eV."], "agreement": {"margin": 0.03, "all methods": {"on_each_pair's_order": {"agree": 3, "disagree": 0}}, "LAK against r²SCAN": {"on_each_pair's_order": {"agree": 3, "disagree": 0}, "mean_difference": -0.066, "mean_absolute_difference_as_percent_of_the_mean_size": 4.8}, "HSE06 against r²SCAN": {"on_each_pair's_order": {"agree": 1, "disagree": 0}, "mean_difference": -0.135, "mean_absolute_difference_as_percent_of_the_mean_size": 7.7}, "TASK against r²SCAN": {"on_each_pair's_order": {"agree": 1, "disagree": 0}, "mean_difference": -0.266, "mean_absolute_difference_as_percent_of_the_mean_size": 15.2}}}]}